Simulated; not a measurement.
{"formula": "Ag4SiSe4", "space_group": "Cm", "property": "relaxed structure and formation energy", "method": {"name": "r²SCAN", "program": "dft", "known_error": "On compounds other than oxides and halides in our tests, it missed measured formation enthalpies by 0.06 eV per atom and volumes by 1.6% on average. Its competing phases and elements may have used any of our builds. Put on one zero, their energies agreed within 0.13 meV per atom in nine of ten, but about one magnetic run in fifty ended in another state."}, "notes": ["A learned potential took the relaxation's first steps, and DFT finished it. No distortion of lower symmetry was looked for, except any that an order of spins or orbitals brings, so the crystal may be unstable against one.", "The hull is built from a list of measured and predicted phases of these elements, in the same method. Most of those were relaxed by a learned potential and then loosely by DFT, which in a few left the potential's cell as it was.", "In our tests the cohesive energies of 22 transition metals missed by 0.4 eV per atom on average, and a compound carries its elements' errors in proportion.", "A label such as Ag1 counts that element's sites, in the structure's order.", "The formation energy is relative to fcc Ag, diamond Si and trigonal Se.", "Our list of phases has no other structure of this formula, so none was compared.", "r²SCAN puts Cu's and Ag's filled d levels too high, so such a compound's gap is typically 0.6 to 1.1 eV too narrow, and can close."], "caution": "Some of these results are doubtful; see the notes after them.", "values": {"formation_energy_eV_per_atom": -0.22, "energy_above_hull_meV_per_atom": 76, "cohesive_energy_eV_per_atom": 3.14, "band_gap_eV": 0.51, "gap_is_direct": false, "least_direct_gap_eV": 0.98, "density_g_per_cm3": 6.27, "volume_Å3_per_atom": 22.83, "magnetic_order": "none", "dimensions_of_bonding": 3, "is_polar": true, "nearest_neighbours_Å": {"Si–Se": 2.3, "Ag–Se": 2.7}, "neighbours": {"Ag1 and Ag2": "4 Se at 2.73 to 2.94 Å and 3 Ag at 2.83 to 2.89 Å [AgSe₄, with angles of 79 to 179°]", "Ag3": "4 Se at 2.70 to 2.84 Å, 2 Ag at 2.83 and 2.89 Å and 1 Si at 3.18 Å [AgSe₄, with angles of 86 to 147°]", "Si": "4 Se (3 at 2.30 and 1 at 2.31 Å) and 2 Ag at 3.18 Å [SiSe₄ tetrahedron, angles 103 to 115°]", "Se1, Se2 and Se3": "1 Si at 2.30 to 2.31 Å and 4 Ag at 2.70 to 2.94 Å"}, "lowest_mixture_of_other_formulas": [{"formula": "Ag8SiSe6", "space_group": "Pmn2_1", "share_of_atoms": 0.833, "formation_energy_eV_per_atom": -0.249, "structure_is_from": "Alexandria"}, {"formula": "SiSe2", "space_group": "P2_1/c", "share_of_atoms": 0.167, "formation_energy_eV_per_atom": -0.526, "structure_is_by_analogy": true}], "energy_above_that_mixture_meV_per_atom": 76}, "structure": {"cell": {"a": 9.113, "b": 9.029, "c": 6.656, "beta": 131.39}, "sites": [["Ag", "2a", 0, 0, 0], ["Ag", "2a", 0.2468, 0, 0.5721], ["Ag", "4b", 0.3015, 0.2133, 0.3019], ["Si", "2a", 0.5915, 0, 0.2852], ["Se", "2a", 0.5701, 0, 0.6115], ["Se", "2a", 0.9228, 0, 0.5276], ["Se", "4b", 0.4251, 0.2002, 0.0069]], "relaxed_in": "r²SCAN", "before_relaxation": {"source": "a calculated one from the Alexandria database", "space_group": "Cm", "cell": {"a": 9.181, "b": 9.041, "c": 6.764, "beta": 131.43}, "sites": [["Ag", "2a", 0, 0, 0], ["Ag", "2a", 0.2499, 0, 0.5776], ["Ag", "4b", 0.3025, 0.217, 0.3023], ["Si", "2a", 0.5898, 0, 0.2863], ["Se", "2a", 0.569, 0, 0.611], ["Se", "2a", 0.9235, 0, 0.533], ["Se", "4b", 0.4211, 0.2008, 0.0062]]}}, "notes_on_the_results": {"notes": ["With a gap as narrow as this crystal's, r²SCAN can put the wrong valley lowest, as it does in Ge.", "Through their 4 Se, Ag1 and Ag2 each share an edge with 1 Si, and corners with 12 Ag (Ag–Se–Ag 62 to 143°) and 2 Si. Through its 4 Se, Ag3 shares edges with 2 Si, and corners with 12 Ag (Ag–Se–Ag 62 to 133°). Through its 4 Se, Si shares edges with 6 Ag, and corners with 4 Ag.", "The SiSe₂ in the mixture lies 9 meV per atom below a measured form, which is in space group Ibam (COD 2107125).", "No moments survive from a start with parallel spins.", "The band gap is indirect, from a point near k = (0.78, 0, −0.62) to Γ. The least direct gap lies at Γ. Here k is in the reciprocal axes of the conventional cell."]}, "run_times": {"relaxation_and_ground_state": ["The learned potential PET-MAD, first guess at the structure, which DFT may not use (9 atoms): 18 s on 4 vCPUs (AMD EPYC).", "r²SCAN single point, 3 runs (9 atoms): from 17 s (48 k-points, spin-polarised) to 29 s (192 k-points) on 4 vCPUs (AMD EPYC), summing to 75 s.", "r²SCAN relaxation (9 atoms, 5×5×5 k-mesh, 6 steps): 15 s on 16 vCPUs (AMD EPYC).", "r²SCAN single point with band energies (9 atoms, 5×5×5 k-mesh, bands at 181 k-points): 18 s on 16 vCPUs (AMD EPYC).", "r²SCAN single point with band energies, 2 runs (9 atoms, 5×5×5 k-mesh): 19 s (bands at 22 k-points) and 22 s (bands at 15 k-points) on 4 vCPUs (AMD EPYC).", "Together these used 18 vCPU-minutes."]}}